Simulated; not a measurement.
{"material": "LiMgAuSn", "space_group": "F-43m (216)", "method": "Plane-wave PAW DFT in our DFT code, on a perfect, fully ordered crystal, which may really be disordered, or stable only at another pressure or temperature. The main method, r²SCAN, relaxed it at 0 K within its space group, and searched its primitive cell for a lower electronic or magnetic state. Its Fermi surface is in r²SCAN, PBEsol, LAK (the meta-GGA of Lebeda, Aschebrock and Kümmel), HSE06 and r²SCAN with spin–orbit coupling, all from that structure and any moments, with no further search. Spin–orbit coupling is left out unless it's named. The interpolated bands were cut into sheets at a row of energies, for a thermal mean at 295 K, and Chambers's formula was summed over the electrons' semiclassical orbits on them, without magnetic breakdown. Except in any section on phonons, the scattering isn't calculated. Every state is assumed to have either the same mean free path λ or the same relaxation time, whose size then cancels from the weak-field Hall coefficient.", "definitions": "The Hall tensor R is that of E = (R B) × J, and is negative for electrons. Its mean is a third of its trace. The Hall density is 1/|eR|, from that mean, and counts the carriers only for a single round pocket. ρλ is the resistivity times an equal path, and its mean is that of the mean conductivity. The Hall mobility is the size of the mean R over the mean resistivity, so in an anisotropic metal it mixes directions. It's left out where the anisotropy is extreme, or puts it above the mobility for every choice of axes. The ballistic conductance is per area of the named plane. x lies along a, y in the plane of a and b, and z at right angles to both.", "tests": "Our tests, as shares of a Hall tensor's largest component (or of 0.5e-10 m³/C, if that is more), for assumed scattering: in the main method, finer meshes and sheets moved about 4,000 metals' tensors at 0 K by a median 0.3%, about one in 100 by over 10%, and the worst by 56%. Our own sum over the triangles stands in for the orbits where the usual sheets failed, where ρλ differs over tenfold between directions, or where the tensors at 0 and 295 K lie very far apart. In PBEsol, VASP with BoltzTraP2 repeated 131 cells of up to 8 atoms within a median 2.5% for equal paths and 5% for equal times, though a tenth were over about 20% off, and the worst 73%. The finer settings moved the mean transverse magnetoresistance at 100 T nm by a median 0.3% of itself and up to 20%, where it's over 0.001%. HSE06's k-mesh is twice as coarse as the others', and neither it nor the phonons' meshes were tested.", "lab_check": "Our Hall coefficients missed their lab check, which was fixed beforehand for equal paths. In 15 nonmagnetic compounds at room temperature, two of them silicides and none an aluminide, the main method's differed from the measured ones by a median 59%, with one sign wrong, and 5 of 14 elements' signs were wrong too. For equal times the compounds' differed by 57%, with no sign wrong. With the phonons' own scattering they differed by 39%, with no sign wrong, in the 14 that gave a value. Most of the measurements are of films or were read off figures, and three doubtful ones were left out. Other studies of three of our worst misses, which we looked for only afterwards, differ from those used by up to tenfold and lie nearer to ours, so these figures may overstate our errors up to twofold.", "series": ["Crystals in F-43m with 1 Li, 1 Mg, 1 Sn and 1 X in the primitive cell: Hall coefficients"], "doubts": ["Some of these results are doubtful; see the notes after them."], "with_the_phonons'_scattering": {"method": "The linearised Boltzmann equation was solved at 295 K, at each functional's own 0 K lattice and without spin–orbit coupling, with harmonic phonons and their couplings from density-functional perturbation theory. It leaves out thermal expansion, anharmonicity, defects and all other scattering. The mean free path is ρλ over the resistivity, averaged over three axes.", "no_result": {"r²SCAN": "Its harmonic phonons have imaginary modes, of up to 3i meV, beside which the scattering has no converged value.", "PBEsol": "Its harmonic phonons have imaginary modes, of up to 2.7i meV, beside which the scattering has no converged value.", "RPBE": "Its harmonic phonons have imaginary modes, of up to 3.6i meV, beside which the scattering has no converged value."}}, "Hall_coefficient_at_295_K_for_assumed_scattering_1e-10_m3_C": {"r²SCAN": {"equal_mean_free_paths": 2.1, "equal_relaxation_times": 13.0}, "PBEsol": {"equal_mean_free_paths": 1.64, "equal_relaxation_times": 7.23}, "LAK": {"equal_mean_free_paths": 2.17, "equal_relaxation_times": 14.8}, "HSE06": {"equal_mean_free_paths": 1.56, "equal_relaxation_times": 10.9}, "r²SCAN with spin–orbit coupling": {"equal_mean_free_paths": 0.212, "equal_relaxation_times": 10.2}}, "its_mean_for_equal_paths": {"sign": "All 5 methods with a value have it positive, though they share that assumption.", "range_across_methods_1e-10_m3_C": 1.96, "as_percent_of_their_mean_size": 130.0}, "from_that_mean": {"r²SCAN": {"sign": "as of holes", "Hall_density_1e22_per_cm3": 2.98, "Hall_density_per_atom": 0.541, "Hall_mobility_for_each_nm_of_path_cm2_V_s": 0.667}, "PBEsol": {"sign": "as of holes", "Hall_density_1e22_per_cm3": 3.8, "Hall_density_per_atom": 0.69, "Hall_mobility_for_each_nm_of_path_cm2_V_s": 0.647}, "LAK": {"sign": "as of holes", "Hall_density_1e22_per_cm3": 2.88, "Hall_density_per_atom": 0.524, "Hall_mobility_for_each_nm_of_path_cm2_V_s": 0.664}, "HSE06": {"sign": "as of holes", "Hall_density_1e22_per_cm3": 4.0, "Hall_density_per_atom": 0.728, "Hall_mobility_for_each_nm_of_path_cm2_V_s": 0.518}, "r²SCAN with spin–orbit coupling": {"sign": "as of holes", "Hall_density_1e22_per_cm3": 29.4, "Hall_density_per_atom": 5.34, "Hall_mobility_for_each_nm_of_path_cm2_V_s": 0.0619}}, "by_band_in_r²SCAN_for_equal_paths": {"about": "The bands near the Fermi level, upwards in energy, but for those with next to no part. Two that a screw axis sticks together on a face of the zone count as one.", "bands": [{"percent_of_the_conductivity": 10.2, "part_of_the_mean_Hall_coefficient_1e-10_m3_C": 3.61}, {"percent_of_the_conductivity": 46.4, "part_of_the_mean_Hall_coefficient_1e-10_m3_C": 8.04}, {"percent_of_the_conductivity": 43.4, "part_of_the_mean_Hall_coefficient_1e-10_m3_C": -9.55}]}, "magnetoresistance": {"about": "The rise of the resistivity in a field, in % and to no finer than 0.001, for equal paths. It depends only on the field times the path. A mean is over fields and currents along x, y and z. These values have no lab check.", "transverse_mean": {"r²SCAN": {"100 T nm": 2.3, "1000 T nm": 73.0}, "PBEsol": {"100 T nm": 2.4, "1000 T nm": 66.0}, "LAK": {"100 T nm": 2.2, "1000 T nm": 74.0}, "HSE06": {"100 T nm": 2.1, "1000 T nm": 68.0}, "r²SCAN with spin–orbit coupling": {"100 T nm": 2.2, "1000 T nm": 71.0}}, "longitudinal_mean": {"r²SCAN": {"100 T nm": 2.1, "1000 T nm": 29.0}, "PBEsol": {"100 T nm": 2.4, "1000 T nm": 29.0}, "LAK": {"100 T nm": 1.8, "1000 T nm": 27.0}, "HSE06": {"100 T nm": 1.8, "1000 T nm": 26.0}, "r²SCAN with spin–orbit coupling": {"100 T nm": 1.6, "1000 T nm": 23.0}}}, "Fermi_surface": {"r²SCAN": {"rho_lambda_1e-16_ohm_m2": 31.5, "mean_speed_1e5_m_s": 9.74, "ballistic_conductance_1e15_S_m2": {"(001)": 0.235, "(110)": 0.235, "(111)": 0.243}}, "PBEsol": {"rho_lambda_1e-16_ohm_m2": 25.4, "mean_speed_1e5_m_s": 9.54, "ballistic_conductance_1e15_S_m2": {"(001)": 0.29, "(110)": 0.29, "(111)": 0.302}}, "LAK": {"rho_lambda_1e-16_ohm_m2": 32.7, "mean_speed_1e5_m_s": 9.71, "ballistic_conductance_1e15_S_m2": {"(001)": 0.224, "(110)": 0.227, "(111)": 0.235}}, "HSE06": {"rho_lambda_1e-16_ohm_m2": 30.1, "mean_speed_1e5_m_s": 10.4, "ballistic_conductance_1e15_S_m2": {"(001)": 0.243, "(110)": 0.246, "(111)": 0.255}}, "r²SCAN with spin–orbit coupling": {"rho_lambda_1e-16_ohm_m2": 34.3, "mean_speed_1e5_m_s": 8.92, "ballistic_conductance_1e15_S_m2": {"(001)": 0.213, "(110)": 0.218, "(111)": 0.223}}}, "at_0_K": {"Hall_coefficient_1e-10_m3_C": {"r²SCAN": {"equal_mean_free_paths": 2.08, "equal_relaxation_times": 13.0}}, "largest_change_of_a_component_with_finer_meshes_and_sheets_in_r²SCAN": {"equal_mean_free_paths": {"1e-10_m3_C": 0.003, "percent_of_the_largest_component": 0.2}, "equal_relaxation_times": {"1e-10_m3_C": 0.002, "percent_of_the_largest_component": 0.0}}}, "copper_calculated_likewise": {"Hall_coefficient_at_295_K_1e-10_m3_C": {"with_the_phonons'_scattering": {"r²SCAN": -0.399, "PBEsol": -0.389, "RPBE": -0.477}, "equal_mean_free_paths": {"r²SCAN": -0.357, "PBEsol": -0.358, "LAK": -0.35, "HSE06": -0.375}, "equal_relaxation_times": {"r²SCAN": -0.452, "PBEsol": -0.453, "LAK": -0.444, "HSE06": -0.472}}, "transverse_magnetoresistance_at_100_T_nm_percent": {"r²SCAN": 0.027, "PBEsol": 0.027, "LAK": 0.027, "HSE06": 0.028}}, "structure_in_r²SCAN": {"conventional_cell": {"lengths_A": [6.626, 6.626, 6.626], "angles_deg": [90.0, 90.0, 90.0]}, "primitive_vectors_A": [[0.0, 3.313, 3.313], [3.313, 0.0, 3.313], [3.313, 3.313, 0.0]], "fractional_sites": [["Li", 0.0, 0.0, 0.0], ["Mg", 0.25, 0.25, 0.25], ["Au", 0.5, 0.5, 0.5], ["Sn", 0.75, 0.75, 0.75]]}, "notes_on_the_results": {"doubts": ["Its lattice has imaginary harmonic phonons at 295 K in r²SCAN, PBEsol and RPBE, of up to 3.6i meV. Whether the real crystal keeps this structure wasn't calculated.", "In r²SCAN its bands' parts of the mean Hall coefficient for equal paths nearly cancel, so unequal scattering could change even its sign."]}, "run_times": ["r²SCAN relaxation of the crystal, with a search for lower electronic states, in our DFT code (4 atoms): 57 s on 32 vCPUs (Intel Xeon).", "r²SCAN Fermi sheets at 295 K, with their orbits in a magnetic field, in our DFT code (4 atoms): 162 s on 16 vCPUs (AMD EPYC).", "r²SCAN Fermi sheets at 0 K, with their orbits in a magnetic field, in our DFT code, 2 runs (4 atoms): 26 s each on 16 vCPUs (AMD EPYC, Intel Xeon).", "PBEsol Fermi sheets at 295 K, with their orbits in a magnetic field, in our DFT code (4 atoms): 111 s on 16 vCPUs (AMD EPYC).", "LAK Fermi sheets at 295 K, with their orbits in a magnetic field, in our DFT code (4 atoms): 85 s on 16 vCPUs (AMD EPYC).", "HSE06 Fermi sheets at 295 K, with their orbits in a magnetic field, in our DFT code (4 atoms): 199 s on 16 vCPUs (Intel Xeon).", "r²SCAN with spin–orbit coupling Fermi sheets at 295 K, with their orbits in a magnetic field, in our DFT code (4 atoms): 496 s on 16 vCPUs (Intel Xeon).", "r²SCAN phonons and their Hall coefficient, in our DFT code (4 atoms): 927 s on 32 vCPUs (AMD EPYC 9755).", "PBEsol relaxation of the crystal, with a search for lower electronic states, in our DFT code (4 atoms): 21 s on 32 vCPUs (AMD EPYC).", "PBEsol phonons and their Hall coefficient, in our DFT code (4 atoms): 1,583 s on 32 vCPUs (Intel Xeon).", "RPBE relaxation of the crystal, with a search for lower electronic states, in our DFT code (4 atoms): 154 s on 32 vCPUs (Intel Xeon).", "RPBE phonons and their Hall coefficient, in our DFT code (4 atoms): 507 s on 32 vCPUs (AMD EPYC)."]}